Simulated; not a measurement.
{"material": "amorphous Ba₀.₈Al₀.₂O₁.₁ on 4H-SiC", "family": "amorphous insulators on GaN and silicon carbide", "design": {"channel": "4H-SiC", "host": "Ba", "guest": "Al", "share": 0.2, "nitrogen": 0}, "what": "one cell of amorphous Ba₀.₈Al₀.₂O₁.₁", "formula": "Al10Ba40O55", "method": "Quenched from the melt with the learned potential PET-MAD, which also gave the vibrations, and relaxed with its cell in r²SCAN (our DFT code). The gap with vibrations is from one snapshot, so its difference from the gap at rest is noisy. A gap is at Γ. It passes over one filled level for every 20 anions, and up to as many empty ones that are spread over fewer than ten atoms. Our DFT code is version 0.2.0, and VASP is version 6.6.1, in our patched build r10. PET-MAD gives forces in two ways, as the gradient of its energy and by a quicker direct prediction, which needn't agree with it. This cell was quenched with the gradient, and the glasses in the method's own check against measurements with the direct forces. The optical permittivity is from r²SCAN in VASP.", "check_against_measurements": {"summary": "Barriers for holes were compared with 18 photoemission values from three groups, mostly of simple oxides on GaN. A change of insulator within one group's values was 0.63 eV off, against 1.03 eV for predicting no change, but among the metal oxides alone it was hardly better than predicting no change. Barriers for electrons failed the same check (1.6 eV off, no better than no change), and oxynitrides, the interface's own dipole and the other properties are unchecked.", "properties": {"barrier for holes": {"bar": "missed, with an error in a change of 0.63 eV, where 0.5 was allowed and predicting no change gives 1.03", "least_change_taken_as_resolved": "0.65 eV"}}, "failed": {"barrier for electrons": "an error in a change of 1.63 eV, against a bar of 0.50 and 1.60 for predicting no change"}}, "known_limit": "Against 12 measured cases on GaN and SiC, ten of this method's conduction edges were within about 0.8 eV, as often high as low. MgO's was about 3 eV too low, and that of an oxide of Al and Ti 1.5 eV too high. So a change in the barrier for electrons between insulators was no better than predicting none.", "caveats": ["By our own rule, a cell is partly crystallised if its cations' strongest Bragg peak is over half a perfect crystal's. Glassy ones have 0.15 to 0.4 of it, and some lie between.", "The hybrid's gaps of these glasses can miss those of real films by about 2 eV either way. Silica's is 9.9 eV against a measured 8.9 (Afanas'ev and Stesmans, 2000), and MgO's barriers on GaN are 2.3 eV for holes and 0.1 for electrons, against a measured 1.2 and 2.8 (Supardan and colleagues, 2019)."], "quench_ps": 13.8, "partly_crystallised": false, "density_g_cm3": 4.695, "optical_permittivity_zz": 3.308, "gap_ev": {"r2scan": 2.389, "hse06": 3.201, "dielectric_dependent_pbe0": 4.33, "dielectric_dependent_pbe0_with_vibrations": 4.139}, "cations": {"Al": {"anions_around": 4.0, "median_bond_angstrom": 1.774}, "Ba": {"anions_around": 5.025, "median_bond_angstrom": 2.677}}, "largest_force_left_ev_angstrom": 0.022, "structure_from_learned_potential": {"lattice_angstrom": [[13.258, 0.0, 0.0], [0.0, 13.258, 0.0], [0.0, 0.0, 13.258]], "sites_fractional": [["O", 0.5117, 0.1647, 0.5939], ["O", 0.7048, 0.6789, 0.1957], ["O", 0.3149, 0.9579, 0.4416], ["Ba", 0.3674, 0.1615, 0.0136], ["O", 0.8128, 0.1742, 0.1174], ["O", 0.5048, 0.8228, 0.9639], ["Ba", 0.4934, 0.0433, 0.3888], ["Ba", 0.3079, 0.7384, 0.0039], ["Ba", 0.266, 0.5288, 0.1695], ["O", 0.2163, 0.7791, 0.598], ["Ba", 0.9751, 0.3334, 0.4785], ["O", 0.7705, 0.4012, 0.7926], ["O", 0.4413, 0.6801, 0.7053], ["Ba", 0.2112, 0.9502, 0.2793], ["Ba", 0.9269, 0.8606, 0.4134], ["O", 0.8894, 0.6758, 0.1397], ["Al", 0.4745, 0.944, 0.9177], ["Ba", 0.158, 0.0206, 0.9157], ["O", 0.9613, 0.8747, 0.6147], ["O", 0.5383, 0.0301, 0.999], ["Al", 0.7895, 0.5825, 0.1451], ["Ba", 0.9449, 0.0494, 0.1829], ["Ba", 0.784, 0.5902, 0.5441], ["Ba", 0.9858, 0.5595, 0.3061], ["O", 0.3479, 0.4901, 0.7356], ["O", 0.0459, 0.007, 0.3653], ["Ba", 0.1185, 0.2083, 0.6969], ["O", 0.1983, 0.1976, 0.9232], ["O", 0.9527, 0.5291, 0.4887], ["O", 0.539, 0.4548, 0.0636], ["Al", 0.7923, 0.7756, 0.1469], ["O", 0.2702, 0.3241, 0.6365], ["O", 0.7812, 0.3063, 0.4804], ["O", 0.6224, 0.2114, 0.2808], ["Ba", 0.6115, 0.018, 0.6448], ["O", 0.759, 0.5525, 0.0206], ["Al", 0.372, 0.6088, 0.7943], ["O", 0.7775, 0.8463, 0.755], ["O", 0.8974, 0.6781, 0.6815], ["Al", 0.4779, 0.4482, 0.9451], ["O", 0.1358, 0.5017, 0.6873], ["O", 0.9883, 0.5873, 0.8692], ["O", 0.3677, 0.0565, 0.2135], ["Ba", 0.4922, 0.3283, 0.2076], ["Ba", 0.0976, 0.6916, 0.7529], ["Al", 0.3169, 0.1663, 0.268], ["Al", 0.0805, 0.1358, 0.3778], ["O", 0.5523, 0.6679, 0.4491], ["Ba", 0.1312, 0.6335, 0.502], ["O", 0.1553, 0.6615, 0.0978], ["Ba", 0.3347, 0.8639, 0.7389], ["O", 0.1152, 0.1737, 0.5002], ["Ba", 0.5817, 0.2959, 0.462], ["Ba", 0.5784, 0.6592, 0.0181], ["O", 0.1894, 0.1451, 0.299], ["O", 0.5369, 0.8979, 0.5337], ["Ba", 0.4591, 0.8891, 0.149], ["Ba", 0.6073, 0.7618, 0.6808], ["O", 0.2099, 0.0282, 0.7057], ["O", 0.7772, 0.7869, 0.5433], ["Ba", 0.0133, 0.5412, 0.0375], ["Ba", 0.2244, 0.3861, 0.8884], ["Ba", 0.119, 0.2858, 0.1649], ["Al", 0.253, 0.4579, 0.646], ["O", 0.1406, 0.4461, 0.2934], ["O", 0.5756, 0.4355, 0.8544], ["O", 0.5847, 0.9329, 0.2712], ["O", 0.4172, 0.567, 0.9173], ["Ba", 0.7735, 0.2588, 0.6586], ["O", 0.3412, 0.9552, 0.9271], ["Al", 0.8575, 0.8037, 0.6524], ["Ba", 0.1249, 0.9444, 0.5605], ["O", 0.1609, 0.4295, 0.0511], ["Ba", 0.6593, 0.072, 0.1572], ["O", 0.0981, 0.9688, 0.0981], ["O", 0.6824, 0.5881, 0.7218], ["O", 0.8382, 0.8722, 0.2243], ["Ba", 0.4533, 0.3073, 0.7344], ["Ba", 0.3164, 0.1261, 0.5508], ["O", 0.6045, 0.3981, 0.6459], ["O", 0.8251, 0.4778, 0.2143], ["Ba", 0.8034, 0.29, 0.2759], ["O", 0.9882, 0.2097, 0.3147], ["Ba", 0.2766, 0.3686, 0.4096], ["O", 0.3128, 0.2649, 0.1788], ["O", 0.4661, 0.4343, 0.3639], ["O", 0.9532, 0.2885, 0.6636], ["O", 0.5262, 0.948, 0.7938], ["O", 0.7528, 0.8065, 0.0249], ["Ba", 0.7196, 0.3774, 0.9832], ["Ba", 0.4767, 0.5376, 0.5642], ["Ba", 0.0431, 0.7933, 0.1609], ["Ba", 0.5381, 0.5894, 0.2767], ["O", 0.3838, 0.2053, 0.3753], ["Al", 0.6577, 0.462, 0.7521], ["Ba", 0.3811, 0.7885, 0.4901], ["O", 0.2842, 0.516, 0.53], ["O", 0.4252, 0.6924, 0.1627], ["Ba", 0.9479, 0.4764, 0.7171], ["Ba", 0.6602, 0.8114, 0.3895], ["Ba", 0.8155, 0.6666, 0.8636], ["O", 0.0579, 0.7437, 0.3512], ["Ba", 0.7077, 0.9369, 0.9089], ["O", 0.4065, 0.3369, 0.9304], ["O", 0.2728, 0.6924, 0.828]]}, "structure_after_r2scan": {"lattice_angstrom": [[13.437, 0.073, 0.094], [0.073, 13.223, 0.359], [0.094, 0.359, 13.234]], "sites_fractional": [["O", 0.4941, 0.1682, 0.5945], ["O", 0.7065, 0.6743, 0.1999], ["O", 0.3142, 0.9605, 0.4412], ["Ba", 0.3626, 0.173, 0.0135], ["O", 0.8062, 0.1851, 0.1151], ["O", 0.5326, 0.8391, 0.9693], ["Ba", 0.493, 0.0485, 0.3756], ["Ba", 0.3173, 0.7365, 0.0003], ["Ba", 0.264, 0.5215, 0.1596], ["O", 0.2104, 0.7825, 0.5999], ["Ba", 0.9676, 0.3163, 0.4854], ["O", 0.7739, 0.4112, 0.79], ["O", 0.4362, 0.6915, 0.6934], ["Ba", 0.2101, 0.9521, 0.279], ["Ba", 0.9295, 0.8529, 0.4114], ["O", 0.8927, 0.666, 0.1557], ["Al", 0.4763, 0.9504, 0.9109], ["Ba", 0.1675, 0.0207, 0.9198], ["O", 0.9598, 0.8593, 0.6111], ["O", 0.5254, 0.0505, 0.979], ["Al", 0.7924, 0.5744, 0.1614], ["Ba", 0.938, 0.0512, 0.1843], ["Ba", 0.7847, 0.5828, 0.5431], ["Ba", 0.9892, 0.5521, 0.3168], ["O", 0.3545, 0.4962, 0.7343], ["O", 0.0466, 0.0028, 0.3684], ["Ba", 0.1307, 0.21, 0.7037], ["O", 0.2072, 0.2011, 0.8982], ["O", 0.957, 0.513, 0.5017], ["O", 0.5426, 0.4538, 0.0598], ["Al", 0.7982, 0.7677, 0.1485], ["O", 0.2752, 0.3358, 0.6329], ["O", 0.778, 0.278, 0.4949], ["O", 0.6156, 0.2093, 0.2801], ["Ba", 0.6034, 0.0279, 0.6388], ["O", 0.7701, 0.5407, 0.0377], ["Al", 0.3751, 0.6152, 0.7888], ["O", 0.7747, 0.8292, 0.7499], ["O", 0.8924, 0.663, 0.6769], ["Al", 0.4819, 0.4519, 0.9419], ["O", 0.1462, 0.5105, 0.693], ["O", 0.9856, 0.5858, 0.8675], ["O", 0.3641, 0.0664, 0.209], ["Ba", 0.4867, 0.3342, 0.2148], ["Ba", 0.0975, 0.6986, 0.7581], ["Al", 0.3105, 0.173, 0.2652], ["Al", 0.0784, 0.1315, 0.3784], ["O", 0.5507, 0.6787, 0.449], ["Ba", 0.1282, 0.6392, 0.5101], ["O", 0.1601, 0.6666, 0.0891], ["Ba", 0.3314, 0.8696, 0.7372], ["O", 0.1121, 0.1661, 0.5], ["Ba", 0.5845, 0.2938, 0.4718], ["Ba", 0.5843, 0.6586, 0.0277], ["O", 0.1859, 0.1448, 0.298], ["O", 0.5438, 0.9097, 0.5224], ["Ba", 0.456, 0.8943, 0.1431], ["Ba", 0.6067, 0.7667, 0.6667], ["O", 0.1992, 0.0221, 0.7174], ["O", 0.779, 0.7803, 0.5363], ["Ba", 0.0111, 0.5491, 0.0391], ["Ba", 0.2223, 0.3984, 0.8832], ["Ba", 0.1121, 0.2946, 0.1763], ["Al", 0.2608, 0.4694, 0.6453], ["O", 0.1447, 0.4437, 0.2925], ["O", 0.5779, 0.4264, 0.8534], ["O", 0.5848, 0.9428, 0.2534], ["O", 0.4304, 0.5759, 0.9096], ["Ba", 0.7795, 0.2534, 0.6804], ["O", 0.3449, 0.9386, 0.9306], ["Al", 0.8544, 0.7905, 0.6474], ["Ba", 0.1158, 0.9484, 0.5675], ["O", 0.154, 0.4322, 0.0472], ["Ba", 0.6475, 0.0902, 0.1375], ["O", 0.091, 0.9747, 0.1043], ["O", 0.665, 0.5835, 0.7041], ["O", 0.8399, 0.865, 0.2219], ["Ba", 0.4487, 0.3039, 0.7399], ["Ba", 0.3124, 0.1218, 0.5414], ["O", 0.6075, 0.3861, 0.6487], ["O", 0.8221, 0.4741, 0.2456], ["Ba", 0.7975, 0.2813, 0.2837], ["O", 0.9841, 0.2058, 0.3167], ["Ba", 0.2828, 0.3788, 0.4178], ["O", 0.3076, 0.2769, 0.1766], ["O", 0.472, 0.4359, 0.3742], ["O", 0.9567, 0.2799, 0.6758], ["O", 0.516, 0.9461, 0.783], ["O", 0.7672, 0.7917, 0.0215], ["Ba", 0.7202, 0.3734, 0.988], ["Ba", 0.485, 0.54, 0.5695], ["Ba", 0.0447, 0.7914, 0.1603], ["Ba", 0.538, 0.5956, 0.2864], ["O", 0.3764, 0.2089, 0.3707], ["Al", 0.6558, 0.4568, 0.7481], ["Ba", 0.38, 0.7888, 0.4979], ["O", 0.2904, 0.5328, 0.5278], ["O", 0.4331, 0.6948, 0.158], ["Ba", 0.9611, 0.4718, 0.7158], ["Ba", 0.6624, 0.8205, 0.3816], ["Ba", 0.8075, 0.6455, 0.8555], ["O", 0.0595, 0.7368, 0.3487], ["Ba", 0.7049, 0.9171, 0.9041], ["O", 0.4009, 0.3492, 0.9337], ["O", 0.2739, 0.6924, 0.827]]}, "run_times": ["r²SCAN and HSE06 on the channel's crystal in our DFT code (8 atoms): 8 s on 16 vCPUs (Intel Xeon).", "melt and quench of the insulator on the channel with PET-MAD, 10 runs (264 atoms): 744 to 1,580 s each on 16 vCPUs (AMD EPYC, Intel Xeon).", "r²SCAN relaxation of the stack in our DFT code, 10 runs (360 atoms): 208 to 429 s each on 16 vCPUs (AMD EPYC, Intel Xeon).", "melt, quench and vibrations of the glass with PET-MAD, on its energy's gradient, 6 runs (105 atoms): 3,170 to 4,143 s each on 4 vCPUs (AMD EPYC).", "r²SCAN relaxation of the glass in our DFT code, 6 runs (105 atoms): 241 to 567 s each on 16 vCPUs (AMD EPYC).", "levels of the glass in our DFT code, once with HSE06 and twice with dielectric-dependent PBE0, 6 runs (105 atoms): 281 to 592 s each on 16 vCPUs (AMD EPYC, Intel Xeon)."]}